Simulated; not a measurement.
{"formula": "K2MoOCl5", "space_group": "Pnma", "property": "Bader charges", "method": {"name": "r²SCAN+U+rVV10 (U = 2.7 eV on Mo), with Bader's analysis of the density", "program": "our DFT code", "known_error": "In our tests on over 100 crystals, our DFT code's and VASP's mean charges of an element differed by 0.01 e in the median, and by about 0.3 e at most, in perchlorates, where our DFT code's match a calculation with all the electrons."}, "notes": ["Sites are numbered by element in the order of the structure's list, and are given only where an element's atoms differ by 0.05 e or more.", "A Bader charge is not an oxidation state: in a salt it's usually smaller, and in an alloy it also counts how the atoms share the space.", "Our own script averages the atoms' charges, and gives any maximum of the density on a bond between two like atoms of a non-metal or metalloid to those atoms.", "The remaining notes are on the crystal's structure and ground state.", "r²SCAN+U+rVV10 can choose the wrong magnetic order, or give one to a crystal that really has none.", "A U can give moments to a compound with one d electron that really has none, as it does the metal SrVO₃, and VO₂, whose ions really pair."], "caution": "The crystal's structure or ground state is in some doubt; see the notes after the results.", "structure": {"cell": {"a": 13.165, "b": 9.827, "c": 6.765}, "sites": [["K", "8d", 0.1431, 0.0018, 0.1751], ["Mo", "4c", 0.4052, 0.25, 0.1732], ["O", "4c", 0.5034, 0.25, 0.0186], ["Cl", "4c", 0.2486, 0.25, 0.4078], ["Cl", "4c", 0.2752, 0.25, 0.9227], ["Cl", "4c", 0.5003, 0.25, 0.479], ["Cl", "8d", 0.1071, 0.5058, 0.6937]], "relaxed_in": "r²SCAN+U+rVV10 (U = 2.7 eV on Mo)", "starting_structure": "a measured one from the Crystallography Open Database"}, "values": {"mean_charges_e": {"K": 0.88, "Mo": 2.28, "O": -0.74, "Cl": -0.66}, "charges_of_unlike_sites_e": {"Cl1": -0.74, "Cl2": -0.64, "Cl3": -0.64, "Cl4": -0.63}, "mean_basin_volumes_Å3": {"K": 20.8, "Mo": 11.3, "O": 17.2, "Cl": 29.7}}, "ground_state": {"method": "r²SCAN+U+rVV10", "program": "our DFT code", "energy_above_hull_meV_per_atom": 0, "magnetic_order": "antiferromagnetic"}, "notes_on_the_results": {"notes": ["The remaining notes are on the crystal's structure and ground state.", "The gap in r²SCAN+U+rVV10 may be too narrow, but a U on Mo or W can also open a gap in a crystal that is really a metal."]}, "run_times": {"this_property": ["Our DFT code, r²SCAN+U+rVV10 single point with Bader charges (36 atoms, 48 k-points, spin-polarised): 2.7 min on 16 vCPUs (AMD EPYC)."]}}